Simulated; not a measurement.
{"formula": "V2MoTe6", "space_group": "C2/m", "property": "plasma frequency and Fermi velocity", "method": {"name": "r²SCAN+rVV10", "program": "The DFT code and BoltzTraP2 26.3.1", "known_error": "In our tests on 28 metals, its plasma frequencies missed the measured ones by 13% in the median and were mostly too high, most of all in the magnets Fe and FeSn, at 1.7 and 2.6 times the measured."}, "notes": ["BoltzTraP2 interpolated the bands from 5096 irreducible k-points. The sums over the Fermi surface are at 300 K, without spin–orbit coupling. The plasma frequency is Drude's, unscreened. All electrons are taken to have one mean free path λ, which isn't calculated. Correlations that make electrons heavier are left out.", "These are the figures of the magnetic order that is given, and can change much with that order.", "The remaining notes are on the crystal's structure and ground state.", "r²SCAN+rVV10 can give a metal moments that are too large, or that the real one lacks, and can choose the wrong order."], "caution": "Some of these results are doubtful; see the notes after them.", "structure": {"cell": {"a": 17.423, "b": 3.571, "c": 8.149, "beta": 113.23}, "sites": [["V", "4i", 0.3482, 0, 0.6988], ["Mo", "2a", 0, 0, 0], ["Te", "4i", 0.1687, 0, 0.0764], ["Te", "4i", 0.1729, 0, 0.5685], ["Te", "4i", 0.495, 0, 0.2528]], "relaxed_in": "r²SCAN+rVV10", "starting_structure": "a calculated one from the Alexandria database"}, "values": {"plasma_frequency_eV": 0.7, "rms_fermi_velocity_1e5_m_per_s": 1.91, "resistivity_times_mean_free_path_1e-16_ohm_m2": 206, "lowest_plasma_frequency_eV": 0.41, "highest_plasma_frequency_eV": 0.85, "resistivity_times_mean_free_path_along_best_axis_1e-16_ohm_m2": 144, "resistivity_times_mean_free_path_along_worst_axis_1e-16_ohm_m2": 518}, "ground_state": {"method": "r²SCAN+rVV10", "program": "dft", "energy_above_hull_meV_per_atom": 122, "magnetic_order": "antiferromagnetic"}, "notes_on_the_results": {"notes": ["The plasma frequency is 0.85 eV along b, 0.75 at 28° from the normal to the ab plane and 0.41 at 8° from [10−1], with a root mean square of 0.70. On their own k-mesh, these sums have 0.13 states per eV and atom at the Fermi level.", "The resistivity times λ is 144 × 10⁻¹⁶ Ω m² along b, 177 at 27° from the normal to the ab plane and 518 at 7° from [10−1], with a harmonic mean of 206.", "In this method it has few carriers, whose number rests on a slight overlap of the bands, so these figures are only rough.", "The remaining notes are on the crystal's structure and ground state.", "Against the structure on which the magnetic orders were first compared, the lowest one's relaxation shifts atoms by up to 0.11 Å.", "The ground state's bands, in r²SCAN+rVV10, touch or overlap only slightly, and that functional can close a real gap."]}, "run_times": {"this_property": ["r²SCAN+rVV10 single point with band energies, 16 runs (9 atoms, 405 k-points, spin-polarised): from 39 s (bands at 112 k-points) to 97 s (bands at 850 k-points) on 16 vCPUs (AMD EPYC), summing to 21 min.", "BoltzTraP2, band interpolation and Boltzmann transport, 4 runs (9 atoms, 10 bands): from 3 s (239 irreducible k-points) to 16 s (1,796 irreducible k-points) on 4 vCPUs (AMD EPYC), summing to 27 s.", "BoltzTraP2, band interpolation and Boltzmann transport (9 atoms, 10 bands, 5,096 irreducible k-points): 2.0 min on 32 vCPUs (AMD EPYC).", "Together these used 6.7 vCPU-hours."]}}